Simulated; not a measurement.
{"formula": "MgHF", "space_group": "Pmn2_1", "property": "relaxed structure and formation energy", "method": {"name": "r²SCAN", "program": "dft", "known_error": "On oxides and halides in our tests, it missed measured formation enthalpies by 0.07 eV per atom and volumes by 1% on average. Its competing phases and elements may have used any of our builds. Put on one zero, their energies agreed within 0.13 meV per atom in nine of ten, but about one magnetic run in fifty ended in another state."}, "notes": ["A learned potential took the relaxation's first steps, and DFT finished it. No distortion of lower symmetry was looked for, except any that an order of spins or orbitals brings, so the crystal may be unstable against one.", "The hull is built from a list of measured and predicted phases of these elements, in the same method. Most of those were relaxed by a learned potential and then loosely by DFT, which in a few left the potential's cell as it was.", "The formation energy leaves out zero-point energy, which matters with so much hydrogen.", "The formation energy is relative to hcp Mg, H₂ molecules and F₂ molecules.", "Our list of phases has no other structure of this formula, so none was compared.", "The gap in r²SCAN is typically 20 to 30% too narrow, by our tests."], "structure": {"cell": {"a": 3.024, "b": 4.581, "c": 4.563}, "sites": [["Mg", "2a", 0, 0.2424, 0], ["H", "2a", 0, 0.9484, 0.3067], ["F", "2a", 0, 0.5533, 0.6973]], "relaxed_in": "r²SCAN", "before_relaxation": {"source": "a calculated one from the Alexandria database", "space_group": "Pmn2_1", "cell": {"a": 3.058, "b": 4.619, "c": 4.627}, "sites": [["Mg", "2a", 0, 0.2409, 0], ["H", "2a", 0, 0.9468, 0.3063], ["F", "2a", 0, 0.5556, 0.6997]]}}, "values": {"formation_energy_eV_per_atom": -2.03, "energy_above_hull_meV_per_atom": 20, "cohesive_energy_eV_per_atom": 3.67, "band_gap_eV": 5.44, "gap_is_direct": false, "least_direct_gap_eV": 5.64, "density_g_per_cm3": 2.33, "volume_Å3_per_atom": 10.53, "magnetic_order": "none", "dimensions_of_bonding": 3, "is_polar": true, "nearest_neighbours_Å": {"Mg–H": 1.94, "Mg–F": 1.98}, "neighbours": {"Mg": "3 H (1 at 1.94 and 2 at 1.96 Å) and 3 F (1 at 1.98 and 2 at 1.99 Å) [MgH₃F₃ octahedron, angles 80 to 101°]", "H": "3 Mg (1 at 1.94 and 2 at 1.96 Å)", "F": "3 Mg (1 at 1.98 and 2 at 1.99 Å)"}, "shortest_distances_of_other_pairs_Å": {"Mg–Mg": 3.02}, "lowest_mixture_of_other_formulas": [{"formula": "MgF2", "space_group": "P4_2/mnm", "share_of_atoms": 0.5, "formation_energy_eV_per_atom": -3.835, "structure_is_from": "the Materials Project"}, {"formula": "MgH2", "space_group": "P4_2/mnm", "share_of_atoms": 0.5, "formation_energy_eV_per_atom": -0.265, "structure_is_from": "the Materials Project"}], "energy_above_that_mixture_meV_per_atom": 20}, "notes_on_the_results": {"notes": ["Through its 3 H and 3 F, Mg shares edges with 2 Mg, and corners with 8 Mg (Mg–H/F–Mg 129 to 131°).", "The relaxed crystal is itself among the listed phases, one from Alexandria.", "No moments survive from a start with parallel spins.", "The band gap is indirect, from a point near k = (0.26, 0, 0) to the zone-boundary point k = (0, 0.5, 0). The least direct gap lies at the zone-boundary point k = (0, 0.5, 0). Here k is in the reciprocal axes of the conventional cell."]}, "run_times": {"relaxation_and_ground_state": ["The learned potential PET-MAD, first guess at the structure, which DFT may not use (6 atoms): 11 s on 4 vCPUs (Intel Xeon).", "r²SCAN single point, 2 runs (6 atoms): 3 s (144 k-points, spin-polarised) and 4 s (588 k-points) on 4 vCPUs (AMD EPYC).", "r²SCAN relaxation (6 atoms, 144 k-points, 5 steps): 3 s on 4 vCPUs (AMD EPYC).", "r²SCAN single point with band energies, 3 runs (6 atoms, 144 k-points): from 3 s (bands at 30 k-points) to 8 s (bands at 176 k-points) on 4 vCPUs, summing to 14 s.", "Together these used 2.3 vCPU-minutes."]}}